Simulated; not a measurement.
{"formula": "Ba2Sr2P2O", "space_group": "I4/mmm", "property": "phonon spectrum", "method": {"name": "harmonic phonons by finite displacements in r²SCAN+rVV10", "program": "The DFT code for the forces and phonopy 4.13 for the interpolation, with our own scripts for the force constants and sums", "known_error": "In our tests of r²SCAN on insulators without moments, the highest optical frequency at Γ, without any longitudinal shift, was typically 1.3% from the measured one (91 crystals) and the entropy at 298 K 1.2% (62), with nine in ten within about 6 and 4%, but one soft polar mode was 30% too low."}, "notes": ["The force constants are from frozen waves at 4 distinct wavevectors, on a superlattice that is at least 9 Å across.", "The LO–TO splitting is from Born charges and ε∞ found by perturbation theory with r²SCAN.", "The optical frequencies at Γ are without the shift of the longitudinal modes.", "On a superlattice under 10 Å across the displacements may be off by 5% or more, since it has few of the long waves on which they rest.", "The sums over the modes are given whether or not the crystal survives to each temperature, and leave out anharmonicity and thermal expansion.", "An instability between the calculated wavevectors could be missed, as could a weak one to a uniform strain.", "The Debye temperature is that of a Debye spectrum with the same mean frequency, and can lie far from the usual one, which rests on the sound waves.", "The dispersion's lines are in the reciprocal axes of the conventional cell, and run from Γ up to the wave that doubles the primitive cell. A point with * is interpolated, which is least sure for the lowest branches, and can make a real mode imaginary. At ζ = 0 the longitudinal modes have their shift for that direction. On a superlattice under 10 Å across, a low mode with * can be off by half or more, as one was in our test of HfVGe.", "Wavevectors q are in the reciprocal axes of the conventional cell."], "caution": "The crystal's structure or ground state is in some doubt; see the notes after the results.", "values": {"has_imaginary_modes": false, "highest_frequency_cm-1": 444, "optical_frequencies_at_gamma_cm-1": [57, 57, 69, 69, 75, 94, 104, 130, 130, 140, 140, 165, 165, 170, 220, 236, 351, 351], "highest_longitudinal_frequency_at_gamma_cm-1": 387, "frequencies_at_zone_boundary_cm-1": {"q = (1/2, 1/2, 0)": [20, 30, 57, 60, 83, 85, 86, 106, 112, 142, 158, 164, 165, 166, 170, 176, 202, 210, 245, 438, 439], "q = (0, 0, 1)": [36, 36, 45, 45, 72, 72, 75, 75, 88, 114, 133, 133, 137, 137, 165, 165, 177, 257, 283, 351, 351], "q = (1/2, 0, 1/2)": [50, 53, 56, 58, 84, 84, 94, 101, 125, 125, 141, 143, 146, 150, 177, 190, 198, 234, 234, 358, 444]}, "dispersion_cm-1": {"(ζ, 0, 0)": {"ζ = 0": [0, 0, 0, 57, 64, 69, 69, 75, 94, 104, 130, 140, 140, 164, 165, 170, 218, 220, 236, 351, 387], "ζ = 1/4*": [38, 42, 57, 62, 66, 76, 85, 86, 103, 105, 137, 145, 149, 157, 173, 184, 214, 221, 231, 354, 417], "ζ = 1/2*": [44, 53, 58, 68, 70, 93, 95, 101, 120, 126, 143, 143, 147, 150, 180, 183, 205, 230, 235, 358, 444], "ζ = 3/4*": [33, 49, 56, 65, 75, 79, 82, 89, 103, 106, 140, 144, 144, 157, 163, 181, 192, 231, 253, 354, 409], "ζ = 1": [36, 36, 45, 45, 72, 72, 75, 75, 88, 114, 133, 133, 137, 137, 165, 165, 177, 257, 283, 351, 351]}, "(ζ, ζ, 0)": {"ζ = 0": [0, 0, 0, 57, 64, 69, 69, 75, 94, 104, 130, 140, 140, 164, 165, 170, 218, 220, 236, 351, 387], "ζ = 1/8*": [31, 35, 50, 60, 62, 64, 79, 86, 96, 106, 134, 144, 146, 166, 171, 176, 212, 220, 231, 362, 397], "ζ = 1/4*": [49, 51, 59, 60, 61, 69, 94, 100, 108, 129, 139, 143, 157, 168, 173, 200, 202, 219, 222, 393, 417], "ζ = 3/8*": [38, 39, 59, 59, 75, 78, 91, 109, 113, 141, 146, 155, 163, 170, 172, 186, 205, 213, 235, 425, 433], "ζ = 1/2": [20, 30, 57, 60, 83, 85, 86, 106, 112, 142, 158, 164, 165, 166, 170, 176, 202, 210, 245, 438, 439]}, "(0, 0, ζ)": {"ζ = 0": [0, 0, 0, 57, 57, 69, 69, 75, 104, 121, 130, 130, 140, 140, 165, 165, 219, 236, 284, 351, 351], "ζ = 1/4*": [12, 12, 23, 56, 56, 70, 70, 75, 103, 120, 130, 130, 140, 140, 165, 165, 210, 243, 284, 351, 351], "ζ = 1/2*": [22, 22, 45, 52, 52, 71, 71, 75, 101, 117, 131, 131, 139, 139, 165, 165, 195, 250, 284, 351, 351], "ζ = 3/4*": [31, 31, 48, 48, 64, 71, 71, 75, 95, 115, 133, 133, 138, 138, 165, 165, 182, 255, 283, 351, 351], "ζ = 1": [36, 36, 45, 45, 72, 72, 75, 75, 88, 114, 133, 133, 137, 137, 165, 165, 177, 257, 283, 351, 351]}}, "density_of_states": {"bin_width_cm-1": 25, "percent_of_modes": [0, 9, 14, 14, 7, 13, 11, 9, 6, 6, 1, 0, 0, 0, 3, 2, 2, 3]}, "mean_frequency_cm-1": 152, "mean_frequency_by_element_cm-1": {"Ba": 75, "Sr": 126, "P": 175, "O": 315}, "debye_temperature_of_the_mean_frequency_K": 292, "widest_gap_cm-1": 67, "branch_groups": [{"branches": 19, "range_cm-1": [0, 284], "kinetic_energy_percent": {"Ba": 32, "P": 31, "Sr": 31}}, {"branches": 2, "range_cm-1": [351, 444], "kinetic_energy_percent": {"O": 93}}], "zero_point_energy_meV_per_atom": 28.3, "vibrational_free_energy_meV_per_atom": {"50 K": 27, "100 K": 22, "200 K": -2, "298 K": -37, "600 K": -186, "1000 K": -443}, "vibrational_entropy_J_per_K_mol_atoms": {"50 K": 6.0, "100 K": 15.4, "200 K": 29.2, "298 K": 38.3, "600 K": 55.2, "1000 K": 67.8}, "isochoric_heat_capacity_J_per_K_mol_atoms": {"50 K": 9.8, "100 K": 17.2, "200 K": 22.1, "298 K": 23.5, "600 K": 24.6, "1000 K": 24.8}, "isochoric_specific_heat_at_298_K_J_per_g_K": 0.312, "mean_on_site_force_constant_N_per_m": {"Ba": 54, "Sr": 102, "P": 59, "O": 107}, "rms_displacement_along_one_axis_at_298_K_Å": {"Ba": 0.122, "Sr": 0.112, "P": 0.103, "O": 0.11}, "rms_displacement_along_one_axis_at_0_K_Å": {"Ba": 0.044, "Sr": 0.045, "P": 0.058, "O": 0.066}, "rms_displacement_by_axis_at_298_K_Å": {"Ba": {"c": 0.1, "perpendicular to c": 0.131}, "Sr": {"c": 0.129, "perpendicular to c": 0.102}, "P": {"c": 0.092, "perpendicular to c": 0.108}, "O": {"c": 0.155, "perpendicular to c": 0.079}}}, "structure": {"cell": {"a": 4.855, "c": 16.71}, "sites": [["Ba", "4e", 0, 0, 0.1734], ["Sr", "4c", 0, 0.5, 0], ["P", "4e", 0, 0, 0.3697], ["O", "2a", 0, 0, 0]], "relaxed_in": "r²SCAN+rVV10", "starting_structure": "a calculated one, made by putting other elements into a structure from the Materials Project or the Crystallography Open Database and relaxing it with the learned potential PET-OMat"}, "ground_state": {"method": "r²SCAN+rVV10", "program": "dft", "energy_above_hull_meV_per_atom": 0, "magnetic_order": "none"}, "notes_on_the_results": {"notes": ["The zone's boundary is listed only where a wave doubles the cell. The softest mode there has 100% of its kinetic energy on Sr, and moves the atoms mostly perpendicular to c. Sr moves furthest.", "The remaining notes are on the crystal's structure and ground state.", "At its size, the gap in r²SCAN+rVV10 is typically 20 to 40% too narrow, by our tests, and can be under half the real one."]}, "run_times": {"this_property": ["r²SCAN+rVV10 single point (7 atoms, 288 k-points): 14 s on 4 vCPUs (AMD EPYC).", "r²SCAN+rVV10 single point, 24 runs: from 13 s (7 atoms, 288 k-points) to 31 s (14 atoms, 144 k-points) on 16 vCPUs (AMD EPYC), summing to 8.3 min.", "r²SCAN DFPT permittivity and Born charges with their ground state (7 atoms, 147 k-points, 588-point k-mesh for the density and further k-points of its own for the field's response): 28 s on 16 vCPUs (AMD EPYC).", "phonopy, phonon spectrum and thermal properties from given force constants (7 atoms): 3 s on 4 vCPUs (AMD EPYC).", "phonopy, phonon density of states from given force constants (7 atoms): 2 s on 4 vCPUs (AMD EPYC).", "phonopy, phonon dispersion from given force constants (7 atoms): 2 s on 4 vCPUs (AMD EPYC).", "Together these used 2.4 vCPU-hours."]}}